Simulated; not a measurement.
{"formula": "K2LiAlBi2", "space_group": "Ibam", "property": "relaxed structure and formation energy", "method": {"name": "r²SCAN+rVV10", "program": "dft"}, "notes": ["A learned potential took the relaxation's first steps, and DFT finished it. No distortion of lower symmetry was looked for, except any that an order of spins or orbitals brings, so the crystal may be unstable against one.", "The values with spin–orbit coupling rest on a further run, with no atom moved. All the others leave it out. In our tests on four compounds of Pb, formation energies lay 0.12 eV per atom below measured enthalpies on average without the coupling, and 0.03 below with it.", "The hull is built from a list of measured and predicted phases of these elements, in the same method. Most of those were relaxed by a learned potential and then loosely by DFT, which in a few left the potential's cell as it was.", "Without spin–orbit coupling, which lowers free atoms of Tl, Pb, Bi and Po, the cohesive energy is too high.", "The formation energy is relative to bcc K, bcc Li, fcc Al and rhombohedral Bi.", "Our list of phases has no other structure of this formula, so none was compared.", "Its two gaps alone don't show whether spin–orbit coupling has inverted the bands.", "Without spin–orbit coupling, the gap in r²SCAN+rVV10 of a compound of Pb, Bi or Po can be far wider than the real one, as it is in PbTe and Bi₂Te₃.", "With spin–orbit coupling a gap in r²SCAN+rVV10 is usually too narrow, unless the bands are inverted, so it needn't be nearer the real one than the gap without."], "values": {"formation_energy_eV_per_atom": -0.531, "energy_above_hull_meV_per_atom": 0, "cohesive_energy_eV_per_atom": 2.58, "band_gap_eV": 1.13, "gap_is_direct": true, "least_direct_gap_eV": 1.13, "density_g_per_cm3": 4.7, "volume_Å3_per_atom": 31.2, "magnetic_order": "none", "formation_energy_with_spin_orbit_eV_per_atom": -0.51, "band_gap_with_spin_orbit_eV": 0.6, "least_direct_gap_with_spin_orbit_eV": 0.6, "dimensions_of_bonding": 3, "is_polar": false, "nearest_neighbours_Å": {"Al–Bi": 2.82, "Li–Bi": 2.97, "K–Bi": 3.55}, "neighbours": {"K": "5 Bi at 3.55 to 3.72 Å, 2 Li at 3.59 Å, 2 Al at 3.69 Å and 4 K (2 at 4.28 and 2 at 4.30 Å) [1 more Bi at 4.32 Å]", "Li": "4 Bi at 2.97 Å, 2 Al at 3.40 Å, 2 Li at 3.42 Å and 4 K at 3.59 Å", "Al": "4 Bi at 2.82 Å, 2 Li at 3.40 Å, 2 Al at 3.42 Å and 4 K at 3.69 Å", "Bi": "2 Al at 2.82 Å, 2 Li at 2.97 Å and 5 K at 3.55 to 3.72 Å [1 more K at 4.32 Å]"}, "lowest_mixture_of_other_formulas": [{"formula": "K3Al2Bi3", "space_group": "Cmcm", "share_of_atoms": 0.444, "formation_energy_eV_per_atom": -0.389, "structure_is_by_analogy": true}, {"formula": "K3AlBi2", "space_group": "Ibam", "share_of_atoms": 0.333, "formation_energy_eV_per_atom": -0.453, "structure_is_from": "OQMD"}, {"formula": "Li3Bi", "space_group": "Fm-3m", "share_of_atoms": 0.222, "formation_energy_eV_per_atom": -0.62, "structure_is_from": "the Materials Project"}], "energy_above_that_mixture_meV_per_atom": -69}, "structure": {"cell": {"a": 6.808, "b": 16.058, "c": 6.85}, "sites": [["K", "8j", 0.2354, 0.1695, 0], ["Li", "4a", 0, 0, 0.25], ["Al", "4b", 0.5, 0, 0.25], ["Bi", "8j", 0.2303, 0.4008, 0]], "relaxed_in": "r²SCAN+rVV10", "before_relaxation": {"source": "a calculated one, made by putting other elements into a structure from the Materials Project or the Crystallography Open Database and relaxing it with the learned potential PET-OMat", "space_group": "Ibam", "cell": {"a": 6.94, "b": 16.262, "c": 7.004}, "sites": [["K", "8j", 0.2372, 0.1675, 0], ["Li", "4a", 0, 0, 0.25], ["Al", "4b", 0.5, 0, 0.25], ["Bi", "8j", 0.2303, 0.4015, 0]]}}, "notes_on_the_results": {"notes": ["The relaxed crystal is itself among the listed phases, one from OQMD.", "No moments survive from a start with parallel spins.", "The band gap is direct, at Γ."], "on_the_method": {"known_error": "On compounds with a large volume per atom in our tests, it missed measured formation enthalpies by 0.06 eV per atom and volumes by 1.7% on average. Its competing phases and elements may have used any of our builds. Put on one zero, their energies agreed within 0.13 meV per atom in nine of ten, but about one magnetic run in fifty ended in another state."}}, "run_times": {"relaxation_and_ground_state": ["The learned potential PET-MAD, first guess at the structure, which DFT may not use (12 atoms): 7 s on 4 vCPUs (AMD EPYC).", "r²SCAN+rVV10 single point, 3 runs (12 atoms): from 10 s (16 k-points) to 23 s (120 k-points) on 4 vCPUs (Intel Xeon), summing to 54 s.", "r²SCAN+rVV10 relaxation (12 atoms, 32 k-points, 5 steps): 10 s on 16 vCPUs (Intel Xeon).", "r²SCAN+rVV10 single point with band energies (12 atoms, 32 k-points, bands at 60 k-points): 13 s on 16 vCPUs (Intel Xeon).", "r²SCAN+rVV10 single point with band energies, 3 runs (12 atoms, 32 k-points): from 11 s (bands at 5 k-points) to 22 s (bands at 22 k-points) on 4 vCPUs (Intel Xeon), summing to 47 s.", "r²SCAN+rVV10+SOC single point with band energies, 2 runs (12 atoms, 16 k-points): 8 s (bands at 9 k-points) and 22 s (with a search for the band edges over many further k-points) on 16 vCPUs (Intel Xeon).", "Together these used 21 vCPU-minutes."]}}